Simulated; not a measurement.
{"formula": "Al2Te5", "space_group": "Cmc2_1", "property": "spin–orbit splittings at the band edges", "method": {"name": "r²SCAN with spin–orbit coupling", "program": "dft", "known_error": "In our tests on 11 semiconductors with no atom heavier than tellurium, r²SCAN's split-off energies were typically 5% under the measured ones (in Carrier and Wei, arXiv:cond-mat/0403409), while its gaps are usually too narrow, and its spin splittings have had only one test against measurement (Sakano et al., arXiv:1205.3005)."}, "notes": ["The bands, and so the gap, were made self-consistent with spin–orbit coupling, with no atom moved.", "Coordinates of k are in the reciprocal axes of the conventional cell.", "The remaining notes are on the crystal's structure and ground state.", "The gap in r²SCAN+rVV10 is typically 20 to 30% too narrow, by our tests.", "With spin–orbit coupling a gap in r²SCAN+rVV10 is usually too narrow, so it needn't be nearer the real one than the gap without."], "structure": {"cell": {"a": 4.163, "b": 16.017, "c": 13.818}, "sites": [["Al", "4a", 0, 0.002, 0], ["Al", "4a", 0, 0.3867, 0.3529], ["Te", "4a", 0, 0.0153, 0.8073], ["Te", "4a", 0, 0.146, 0.5717], ["Te", "4a", 0, 0.2406, 0.2747], ["Te", "4a", 0, 0.307, 0.9225], ["Te", "4a", 0, 0.4003, 0.5465]], "relaxed_in": "r²SCAN+rVV10", "starting_structure": "a guess, made by putting other elements into another crystal's structure, and relaxing or resizing it with learned potentials"}, "values": {"r²SCAN_gap_without_the_coupling_eV": 1.35, "r²SCAN_gap_with_the_coupling_eV": 1.13, "valence_top_at": "near k = (0.03, 0.99, 0.01)", "conduction_bottom_at": "near k = (0.01, 0.21, 0.17)", "valence_spin_splitting_meV": 120, "valence_spin_splitting_coefficient_α_eV_Å": 1.4, "conduction_spin_splitting_meV": 44}, "ground_state": {"method": "r²SCAN+rVV10", "program": "dft", "energy_above_hull_meV_per_atom": 0, "magnetic_order": "none"}, "notes_on_the_results": {"notes": ["Without the coupling, neither edge is a threefold level that lies clear of the other bands, so no split-off energy is given.", "Spins at the valence edge: the band's two branches lie 122 meV apart. The edge lies 0.053 Å⁻¹ from the zone-boundary point k = (0, 1, 0), where time reversal makes them meet, and 40 meV higher than the band there. Near that point they part by 2αk, with a linear coefficient α of 1.41 eV Å along [1 0 0], 0.36 along [0 1 0], and next to nothing at right angles to both. The spins keep mostly to one axis, along [0 1 0]. Their component along it makes up 95% of their squared length, with each direction of k weighted by its splitting squared. Rashba's pattern makes up 29% of the spins' squared length, with the same weights.", "Spins at the conduction edge: the band's two branches lie 44 meV apart. The edge lies 0.113 Å⁻¹ from Γ, where time reversal makes them meet, and 26 meV lower than the band there. Near Γ they part by 2αk, with α of 1.46 eV Å along [1 0 0] and next to nothing across it. But the edge lies in a direction in which they part far less, so it has been moved by something else, and no linear coefficient describes it."]}, "run_times": {"this_property": ["r²SCAN single point, 2 runs (14 atoms): 14 s (24 k-points) and 35 s (96 k-points) on 4 vCPUs (AMD EPYC).", "r²SCAN single point with band energies, 3 runs (14 atoms, 24 k-points): from 16 s (bands at 54 k-points) to 25 s (bands at 74 k-points) on 16 vCPUs (AMD EPYC), summing to 58 s.", "r²SCAN+SOC single point with band energies (14 atoms, 24 k-points, with a search for the band edges over many further k-points): 91 s on 16 vCPUs (AMD EPYC).", "Together these used 43 vCPU-minutes."]}}